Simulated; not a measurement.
{"formula": "Ca3C3Te", "space_group": "P-6m2", "property": "effective masses", "method": {"name": "r²SCAN without spin–orbit coupling or phonons, as the bare bands' conductivity masses, averaged over each edge's carriers at 300 K", "program": "The DFT code and BoltzTraP2 26.3.1", "known_error": "In our tests against HSE06 with spin–orbit coupling, r²SCAN's mean masses were 8% off for the electrons of 12 semiconductors and 13% off for the holes of nine, which were mostly too light."}, "notes": ["A carrier's mass is the harmonic mean over directions.", "The distance to the next band is the least at one k-point, among the states within 0.1 eV of the edge.", "Spin–orbit coupling on its heavy atoms can change the masses markedly.", "Spin–orbit coupling splits a degenerate valence top, and can make the holes' density-of-states mass lighter.", "The remaining notes are on the crystal's structure and ground state.", "With spin–orbit coupling a gap in r²SCAN is usually too narrow, so it needn't be nearer the real one than the gap without."], "caution": "The crystal's structure or ground state is in some doubt; see the notes after the results.", "values": {"electron_mass_mₑ": 1.1, "electron_masses_by_direction_mₑ": {"in the ab plane": 2.1, "along c": 0.57}, "electron_density_of_states_mass_mₑ": 2.7, "effective_density_of_conduction_states_at_300_K_per_cm3": 1.1e+20, "conduction_bottom_at": "M", "distance_to_the_next_conduction_band_eV": 0.93, "hole_mass_mₑ": 0.55, "hole_masses_by_direction_mₑ": {"in the ab plane": 0.53, "along c": 0.58}, "hole_density_of_states_mass_mₑ": 0.84, "effective_density_of_valence_states_at_300_K_per_cm3": 1.9e+19, "valence_top_at": "A", "distance_to_the_next_valence_band_eV": 0.0}, "structure": {"cell": {"a": 4.157, "c": 9.571}, "sites": [["Ca", "1a", 0, 0, 0], ["Ca", "2h", "1/3", "2/3", 0.2929], ["C", "1e", "2/3", "1/3", 0], ["C", "2i", "2/3", "1/3", 0.1391], ["Te", "1b", 0, 0, 0.5]], "relaxed_in": "r²SCAN", "starting_structure": "a calculated one from the Open Quantum Materials Database"}, "ground_state": {"method": "r²SCAN", "program": "dft", "energy_above_hull_meV_per_atom": 116, "magnetic_order": "none"}, "notes_on_the_results": {"notes": ["Two bands meet at the valence top, to within 5 meV.", "The remaining notes are on the crystal's structure and ground state.", "Without spin–orbit coupling, a narrow gap in r²SCAN of a compound of Sb, Te, Hg or Tl can be too wide as well as too narrow."]}, "run_times": {"this_property": ["r²SCAN single point with band energies, 3 runs (7 atoms, 108 k-points): from 10 s (bands at 42 k-points) to 16 s (bands at 216 k-points) on 4 vCPUs (AMD EPYC), summing to 40 s.", "r²SCAN single point with band energies, 2 runs (7 atoms, 108 k-points, bands at 320 k-points): 9 to 14 s each on 16 vCPUs (AMD EPYC).", "BoltzTraP2, band interpolation and Boltzmann transport (7 atoms, 3 bands, 385 irreducible k-points): 7 s on 4 vCPUs (AMD EPYC).", "Together these used 9.3 vCPU-minutes."]}}